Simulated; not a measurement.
{"formula": "K3CuO2", "space_group": "P4_12_12", "property": "relaxed structure and formation energy", "method": {"name": "r²SCAN", "program": "dft", "known_error": "On oxides and halides in our tests, it missed measured formation enthalpies by 0.07 eV per atom and volumes by 1% on average. Its competing phases and elements may have used any of our builds. Put on one zero, their energies agreed within 0.13 meV per atom in nine of ten, but about one magnetic run in fifty ended in another state."}, "notes": ["A learned potential took the relaxation's first steps, and DFT finished it. No distortion of lower symmetry was looked for, except any that an order of spins or orbitals brings, so the crystal may be unstable against one.", "The hull is built from a list of measured and predicted phases of these elements, in the same method. Most of those were relaxed by a learned potential and then loosely by DFT, which in a few left the potential's cell as it was.", "In our tests the cohesive energies of 22 transition metals missed by 0.4 eV per atom on average, and a compound carries its elements' errors in proportion.", "A label such as K1 counts that element's sites, in the structure's order.", "The formation energy is relative to bcc K, fcc Cu and O₂ molecules.", "r²SCAN binds monovalent Cu in oxides too weakly against divalent Cu and the metal, by about 0.1 eV for each Cu atom in our test against measurement. So it makes Cu₂O unstable against CuO and Cu, though the real one is stable.", "r²SCAN puts Cu's and Ag's filled d levels too high, so such a compound's gap is typically 0.8 to 1.5 eV too narrow, and can close."], "values": {"formation_energy_eV_per_atom": -1.193, "energy_above_hull_meV_per_atom": 0, "cohesive_energy_eV_per_atom": 3.21, "band_gap_eV": 2.01, "gap_is_direct": true, "least_direct_gap_eV": 2.01, "density_g_per_cm3": 2.93, "volume_Å3_per_atom": 20.13, "magnetic_order": "none", "dimensions_of_bonding": 3, "is_polar": false, "nearest_neighbours_Å": {"Cu–O": 1.79, "K–O": 2.62}, "neighbours": {"K1, K3 and K4": "4 O at 2.62 to 3.03 Å [KO₄, with angles of 88 to 143°]", "K2": "4 O (2 at 2.76 and 2 at 2.88 Å) [KO₄, with angles of 88, 105, 112 and 128°]", "Cu": "2 O at 1.79 Å (178° apart)", "O1 and O2": "1 Cu at 1.79 Å and 6 K at 2.62 to 3.03 Å"}, "shortest_distances_of_other_pairs_Å": {"K–Cu": 3.14, "K–K": 3.15}, "lowest_mixture_of_other_formulas": [{"formula": "K2O", "space_group": "Fm-3m", "share_of_atoms": 0.5, "formation_energy_eV_per_atom": -1.167, "structure_is_from": "the Materials Project"}, {"formula": "KCuO", "space_group": "I4/mmm", "share_of_atoms": 0.5, "formation_energy_eV_per_atom": -1.091, "structure_is_from": "the Materials Project"}], "energy_above_that_mixture_meV_per_atom": -64}, "structure": {"cell": {"a": 8.563, "c": 13.178}, "sites": [["K", "4a", 0.0251, 0.0251, 0], ["K", "4a", 0.4419, 0.4419, 0], ["K", "8b", 0.0351, 0.4355, 0.0007], ["K", "8b", 0.1464, 0.7342, 0.8562], ["Cu", "8b", 0.2346, 0.236, 0.1668], ["O", "8b", 0.0251, 0.2365, 0.1674], ["O", "8b", 0.0564, 0.7323, 0.0787]], "relaxed_in": "r²SCAN", "before_relaxation": {"source": "a calculated one from the Materials Project", "space_group": "P4_12_12", "cell": {"a": 8.583, "c": 13.172}, "sites": [["K", "4a", 0.0251, 0.0251, 0], ["K", "4a", 0.4426, 0.4426, 0], ["K", "8b", 0.0349, 0.4366, 0.0002], ["K", "8b", 0.1478, 0.7335, 0.8566], ["Cu", "8b", 0.2329, 0.2365, 0.1666], ["O", "8b", 0.0234, 0.2371, 0.1669], ["O", "8b", 0.0579, 0.7325, 0.0791]]}}, "notes_on_the_results": {"notes": ["Another structure of this formula, one built by analogy with a form of Rb₃CuO₂, in space group P2_1/c, lies 1 meV per atom above the crystal, which counts as a tie, and its volume is about 3% larger.", "The relaxed crystal is itself among the listed phases, one from the Materials Project, and the Materials Project or the COD lists a sample in its space group.", "No moments survive from a start with parallel spins.", "The band gap is direct, at Γ."]}, "run_times": {"relaxation_and_ground_state": ["The learned potential PET-MAD, first guess at the structure, which DFT may not use (48 atoms): 12 s on 4 vCPUs (AMD EPYC).", "r²SCAN single point, 2 runs (48 atoms): 20 s (36 k-points) and 28 s (18 k-points, spin-polarised) on 16 vCPUs (AMD EPYC).", "r²SCAN relaxation (48 atoms, 18 k-points, 4 steps): 26 s on 16 vCPUs (AMD EPYC).", "r²SCAN single point with band energies, 2 runs (48 atoms, 18 k-points): 16 s (bands at 3 k-points) and 28 s (bands at 15 k-points) on 16 vCPUs (AMD EPYC).", "Together these used 32 vCPU-minutes."]}}